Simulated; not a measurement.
{"formula": "Tl2CS3", "space_group": "C2/c", "property": "band gap under pressure", "method": {"name": "r²SCAN+rVV10, from cells of slightly less and more volume with the shape and atoms relaxed, at 0 K", "program": "dft", "known_error": "In our tests of r²SCAN on nine mostly stiff crystals without moments, the gap's dE/d ln V was on average 1.0 eV from the measured one and its dE/dP 7 meV per GPa, though a soft crystal's error per GPa can be many times that."}, "notes": ["The slopes leave out spin–orbit coupling, which can change them.", "The remaining notes are on the crystal's structure and ground state.", "The gap in r²SCAN+rVV10 is typically 20 to 30% too narrow, by our tests."], "caution": "The crystal's structure or ground state is in some doubt; see the notes after the results.", "values": {"gap_slope_with_pressure_meV_per_GPa": -237, "gap_slope_with_log_volume_eV": 4.38, "least_direct_gap_slope_with_log_volume_eV": 2.02, "hydrostatic_bulk_modulus_GPa": 18.5}, "structure": {"cell": {"a": 11.363, "b": 6.228, "c": 9.117, "beta": 118.25}, "sites": [["Tl", "8f", 0.1614, 0.3239, 0.1299], ["C", "4e", 0, 0.9544, 0.25], ["S", "4e", 0, 0.6782, 0.25], ["S", "8f", 0.1127, 0.0936, 0.4212]], "relaxed_in": "r²SCAN+rVV10", "starting_structure": "a calculated one from the Materials Project"}, "ground_state": {"method": "r²SCAN+rVV10", "program": "dft", "energy_above_hull_meV_per_atom": 90, "band_gap_eV": 1.67, "band_gap_with_spin_orbit_eV": 1.61, "magnetic_order": "none"}, "notes_on_the_results": {"notes": ["With 2% less and more volume (steps of 0.02 in ln V), and the shape and atoms relaxed, the pressure changes by +0.41 and −0.33 GPa, which is a bulk modulus of 18.5 GPa. Each 1% of volume changes a by −0.11%, b by 0.79% and c by 0.38%, and the angles too.", "The r²SCAN+rVV10 gap changes by −85 meV when squeezed and by +90 meV when stretched, so dE/d ln V is 4.38 eV and dE/dP is −236.6 meV per GPa.", "The least direct gap changes by −39 meV when squeezed and by +42 meV when stretched, so its dE/d ln V is 2.02 eV and its dE/dP is −109.0 meV per GPa.", "The remaining notes are on the crystal's structure and ground state.", "The crystal's relaxation moved far from the starting structure."]}, "run_times": {"this_property": ["r²SCAN+rVV10 relaxation in a fixed cell, 9 runs (12 atoms, 144 k-points): from 7 s (1 step) to 19 s (5 steps) on 16 vCPUs (AMD EPYC), summing to 2.0 min.", "r²SCAN+rVV10 single point with band energies, 3 runs (12 atoms, bands at 56 k-points): from 6 s (32 k-points) to 7 s (36 k-points) on 16 vCPUs (AMD EPYC), summing to 20 s.", "Together these used 37 vCPU-minutes."]}}